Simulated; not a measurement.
{"formula": "La4RuBi2", "space_group": "I4/mmm", "property": "Bader charges", "method": {"name": "r²SCAN+rVV10, with Bader's analysis of the density", "program": "our DFT code", "known_error": "In our tests on over 100 crystals, our DFT code's and VASP's mean charges of an element differed by 0.01 e in the median, and by about 0.3 e at most, in perchlorates, where our DFT code's match a calculation with all the electrons."}, "notes": ["Sites are numbered by element in the order of the structure's list, and are given only where an element's atoms differ by 0.05 e or more.", "A Bader charge is not an oxidation state: in a salt it's usually smaller, and in an alloy it also counts how the atoms share the space.", "Our own script averages the atoms' charges, and gives any maximum of the density on a bond between two like atoms of a non-metal or metalloid to those atoms.", "Electrons between the atoms, as in an electride, count as an atom's unless the density has a maximum there.", "The values leave out spin–orbit coupling."], "structure": {"cell": {"a": 5.169, "c": 17.611}, "sites": [["La", "4c", 0, 0.5, 0], ["La", "4e", 0, 0, 0.1719], ["Ru", "2a", 0, 0, 0], ["Bi", "4e", 0, 0, 0.3596]], "relaxed_in": "r²SCAN+rVV10", "starting_structure": "a calculated one from the Alexandria database"}, "values": {"mean_charges_e": {"La": 1.27, "Ru": -1.6, "Bi": -1.74}, "charges_of_unlike_sites_e": {"La1": 1.09, "La2": 1.45}, "mean_basin_volumes_Å3": {"La": 26.3, "Ru": 25.3, "Bi": 52.4}}, "ground_state": {"method": "r²SCAN+rVV10", "program": "our DFT code", "energy_above_hull_meV_per_atom": 99, "magnetic_order": "none"}, "run_times": {"this_property": ["Our DFT code, r²SCAN+rVV10 single point with Bader charges (7 atoms, 392 k-points): 44 s on 4 vCPUs (Intel Xeon)."]}}